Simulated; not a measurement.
{"formula": "YMg2Al6", "space_group": "P6/mmm", "property": "plasma frequency and Fermi velocity", "method": {"name": "r²SCAN", "program": "The DFT code and BoltzTraP2 26.3.1", "known_error": "In our tests on 28 metals, its plasma frequencies missed the measured ones by 13% in the median and were mostly too high, most of all in the magnets Fe and FeSn, at 1.7 and 2.6 times the measured."}, "notes": ["BoltzTraP2 interpolated the bands from 285 irreducible k-points. The sums over the Fermi surface are at 300 K, without spin–orbit coupling. The plasma frequency is Drude's, unscreened. All electrons are taken to have one mean free path λ, which isn't calculated. Correlations that make electrons heavier are left out."], "values": {"plasma_frequency_eV": 5.99, "rms_fermi_velocity_1e5_m_per_s": 8.71, "resistivity_times_mean_free_path_1e-16_ohm_m2": 12.8, "lowest_plasma_frequency_eV": 5.79, "highest_plasma_frequency_eV": 6.35, "resistivity_times_mean_free_path_along_best_axis_1e-16_ohm_m2": 10.9, "resistivity_times_mean_free_path_along_worst_axis_1e-16_ohm_m2": 14.0}, "structure": {"cell": {"a": 7.949, "c": 3.191}, "sites": [["Y", "1a", 0, 0, 0], ["Mg", "2c", "1/3", "2/3", 0], ["Al", "6k", 0.3367, 0, 0.5]], "relaxed_in": "r²SCAN", "starting_structure": "a calculated one from the Alexandria database"}, "ground_state": {"method": "r²SCAN", "program": "dft", "energy_above_hull_meV_per_atom": 85, "magnetic_order": "none"}, "notes_on_the_results": {"notes": ["The plasma frequency is 5.79 eV in the ab plane and 6.35 along c, with a root mean square of 5.99. On their own k-mesh, these sums have 0.35 states per eV and atom at the Fermi level.", "The resistivity times λ is 14.0 × 10⁻¹⁶ Ω m² in the ab plane and 10.9 along c, with a harmonic mean of 12.8."]}, "run_times": {"this_property": ["r²SCAN single point with band energies (9 atoms, 300 k-points, bands at 56 k-points): 10 s on 4 vCPUs (AMD EPYC).", "r²SCAN single point with band energies, 4 runs (9 atoms, 300 k-points): from 3 s (bands at 132 k-points) to 11 s (bands at 285 k-points) on 16 vCPUs, summing to 29 s.", "BoltzTraP2, band interpolation and Boltzmann transport, 3 runs (9 atoms, 6 bands): from 10 s (285 irreducible k-points) to 11 s (132 irreducible k-points) on 4 vCPUs (AMD EPYC), summing to 32 s.", "Together these used 11 vCPU-minutes."]}}